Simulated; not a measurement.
{"formula": "Fr2CoO3", "space_group": "Cmcm", "property": "magnetic ordering temperature, exchange couplings and magnons", "method": {"name": "r²SCAN linear response, with a classical Monte Carlo", "program": "The DFT code and UppASD 6.0.2"}, "notes": ["The spins are turned slightly, with all the electrons free to relax, and the energy is mapped on E = −Σ J e·e over pairs of unit vectors, so a positive J favours parallel spins.", "The magnons are from linear spin-wave theory without anisotropy.", "The response leaves out the U with which the crystal was relaxed.", "The Curie–Weiss temperature is much rougher than an ordering temperature, and can have the wrong sign where couplings compete.", "A coupling's neighbours are the number of such pairs that an atom of its first site has, on average.", "With the same couplings, quantum spins S would have mean-field and Curie–Weiss temperatures (S + 1)/S times as large as these classical ones.", "An element's sites are numbered as they come in the structure.", "The values leave out spin–orbit coupling.", "The remaining notes are on the crystal's structure and ground state.", "Nearly all the compounds of Fr from which the hull is built are copies of like elements' compounds, so a missing competing phase is likelier than usual.", "In our tests on oxides, the gap in r²SCAN with a U missed measured ones by 0.5 eV on average, and was about as often too wide as too narrow.", "r²SCAN+U can choose the wrong magnetic order, or give one to a crystal that really has none."], "caution": "Some of these results are doubtful; see the notes after them.", "values": {"neel_temperature_K": null, "mean_field_temperature_K": 985, "curie_weiss_temperature_K": -1000, "model_keeps_the_order": true, "magnon_bandwidth_meV": 111, "fastest_magnon_speed_km_per_s": 51, "slowest_magnon_speed_km_per_s": 5.7, "mean_spins_with_what_they_induce_μB": {"Co": 4.53}, "chief_couplings": [{"pair": "Co–Co", "distance_Å": 3.7, "neighbours": 2, "spins": "opposed", "J_meV": -128.0}, {"pair": "Co–Co", "distance_Å": 5.7, "neighbours": 2, "spins": "opposed", "J_meV": -0.29}, {"pair": "Co–Co", "distance_Å": 6.07, "neighbours": 2, "spins": "parallel", "J_meV": -1.3}, {"pair": "Co–Co", "distance_Å": 7.57, "neighbours": 4, "spins": "opposed", "J_meV": -0.12}]}, "structure": {"cell": {"a": 13.449, "b": 6.942, "c": 6.067}, "sites": [["Fr", "8g", 0.1519, 0.2824, 0.25], ["Co", "4c", 0, 0.8477, 0.25], ["O", "4a", 0, 0, 0], ["O", "8g", 0.1105, 0.7144, 0.25]], "relaxed_in": "r²SCAN+U (U = 2.3 eV on Co)", "starting_structure": "a guess, made by putting other elements into another crystal's structure, with its cell estimated from like compounds, by learned potentials and a fit to DFT's volumes"}, "ground_state": {"method": "r²SCAN+U", "program": "dft", "energy_above_hull_meV_per_atom": 17, "magnetic_order": "antiferromagnetic"}, "notes_on_the_results": {"notes": ["In this calculation it is an insulator. The moment on O2 (0.56 μB) counts as induced, and not as a spin. Induced moments are by Hirshfeld's partitioning.", "All of one atom's couplings add up to: Co +255 meV. In such a sum each counts as positive where it favours this order. The model fades them out between 7 and 14 Å, and each sum is of the faded ones, though the chief couplings are given whole. In the model, parallel spins lie 257 meV per spin above this order, with the structure held.", "In the model this order is stable against every small turn, so no spiral, canting or other order lies lower.", "In a classical Monte Carlo (UppASD) it orders at 93 K, against 985 K in mean field. Its couplings of over a twentieth of the strongest join the spins only into chains. The Monte Carlo's figure then rests on what little holds the order together, and on the shape of the sample that was simulated, so it isn't given as a value. Whether and where the real crystal orders would also depend on quantum fluctuations and on the anisotropy, which is left out.", "The response is on a k-mesh of 75 points, with a smearing of 0.05 eV.", "The remaining notes are on the crystal's structure and ground state.", "The crystal lies 17 meV per atom above another structure of this formula, one built by analogy with a form of Cs₂CoO₃, in space group Cmce."]}, "run_times": {"this_property": ["r²SCAN single point (24 atoms, 24 k-points, spin-polarised, light settings): 51 s on 4 vCPUs (AMD EPYC).", "r²SCAN single point with exchange couplings (24 atoms, 75 k-points, spin-polarised): 2.8 min on 16 vCPUs (Intel Xeon).", "UppASD, classical Heisenberg Monte Carlo temperature scan with the model's ground state and spin waves (4 spins and 160 couplings per cell, supercells of some thousands of spins): 3.8 min on 2 vCPUs (AMD EPYC).", "Together these used 56 vCPU-minutes."]}}